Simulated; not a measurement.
{"formula": "Hf3Pd4", "space_group": "R-3", "property": "electric field gradients and quadrupole couplings", "method": {"name": "r²SCAN", "program": "our DFT code", "known_error": "In our tests on 74 crystals, 83 quadrupole couplings of various elements lay typically 10% from the measured ones, and within 25% four times in five, though small ones can be far off."}, "notes": ["The gradients are for atoms at rest. Vzz is the tensor's principal value of largest size. A coupling is the size of eQVzz/h, for the isotope's tabulated quadrupole moment Q (Stone, IAEA, INDC(NDS)-0833, 2021). A site's number counts its element's sites in the structure's order.", "Spin–orbit coupling is left out, which can move the gradients at and beside Hf. In our tests it moved some heavy elements' by next to nothing, and Bi's in Bi₂Se₃ by over half."], "caution": "Some of these results are doubtful; see the notes after them.", "values": {"sites": {"Hf": {"Vzz_1e21_V_per_m2": -6.14, "asymmetry": 0.17, "Vzz_axis": "towards a neighbouring Pd", "isotope": "177Hf", "quadrupole_coupling_size_MHz": 500, "highest_NQR_line_MHz": 107}, "Pd1": {"Vzz_1e21_V_per_m2": -8.92, "asymmetry": 0.0, "isotope": "105Pd", "quadrupole_coupling_size_MHz": 142, "highest_NQR_line_MHz": 42.7}, "Pd2": {"Vzz_1e21_V_per_m2": -7.86, "asymmetry": 0.0, "isotope": "105Pd", "quadrupole_coupling_size_MHz": 125, "highest_NQR_line_MHz": 37.6}, "Pd3": {"Vzz_1e21_V_per_m2": 8.73, "asymmetry": 0.33, "isotope": "105Pd", "quadrupole_coupling_size_MHz": 139, "highest_NQR_line_MHz": 40.9}}}, "structure": {"cell": {"a": 12.404, "c": 5.55}, "sites": [["Hf", "18f", 0.0432, 0.2186, 0.218], ["Pd", "3a", 0, 0, 0], ["Pd", "3b", 0, 0, 0.5], ["Pd", "18f", 0.0528, 0.266, 0.7047]], "relaxed_in": "r²SCAN", "starting_structure": "a calculated one from the Alexandria database"}, "ground_state": {"method": "r²SCAN", "program": "our DFT code", "energy_above_hull_meV_per_atom": 16, "magnetic_order": "none"}, "notes_on_the_results": {"notes": ["The gradient at Pd1, Pd2 and Pd3 is what is left of large parts that cancel. In our repeats of gradients over 0.3 × 10²¹ V/m² that passed our other checks, our DFT code's and VASP's sizes differed by over a quarter at 3 of 36 sites of Pd and 12 of 55 of Pt.", "At Pd1, Pd2 and Pd3, a coarser mesh of k-points may change the gradient by up to a quarter, or by 0.04 × 10²¹ V/m² where it is small."]}, "run_times": {"this_property": ["Our DFT code, r²SCAN single point with electric field gradients, 2 runs (14 atoms): 19 s (432 k-points) and 36 s (896 k-points) on 16 vCPUs (Intel Xeon)."]}}